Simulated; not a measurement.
{"formula": "Cu2ScO4", "space_group": "C2/c", "property": "lattice thermal conductivity", "of": {"temperature_K": 600}, "method": {"name": "the phonons' Boltzmann equation with three-phonon, four-phonon and isotope scattering but none by spins, and wave-like tunnelling between branches, on forces from r²SCAN", "program": "The DFT code, phono3py 4.13 and FourPhonon 1.3, with our own scripts for the force constants", "known_error": "In our test of r²SCAN near 300 K on 44 crystals that are bonded in three dimensions, it lay typically 13% above single crystals' measured values and 50% above polycrystals', and one in ten was off by a factor of 2. None of those was a metal or a magnet, or held hydrogen."}, "notes": ["The crystal is taken as perfectly ordered, and any mixing of its elements on one kind of site, as in a solid solution, would usually lower the conductivity, and greatly if their masses differ widely.", "The conductivity is a mean over directions, for the perfect lattice as it is at 0 K, whether or not that survives to this temperature.", "The force constants were fitted to the forces in 48 randomly displaced supercells, with Born charges found by perturbation theory with PBEsol+U, on the crystal as relaxed in that, with a U of 7 eV on Cu.", "The forces are those of the antiferromagnetic state that was calculated, at 0 K. Heat that the spins carry is left out, and so is their scattering of phonons. That scattering would lower the lattice's part, above all where the spins are disordered. In our test at 300 K, MnF₂, MnO and MnTe, and NiO and Fe₂O₃ with a U, came out at 0.7 to 1.4 times their measured conductivities, but Cr₂O₃ at 3.4 times.", "The strongest bonds set the cubic forces' share, which says little of a loosely held atom.", "The carriers' medians are weighted by the heat that each mode carries, and that of the free path needn't be the product of the other two. These medians follow whichever modes still carry the heat, so more scattering can raise them.", "Branches are counted from the lowest at each wavevector.", "The phonons' mesh has 630 wavevectors, and a listed mode's share of the heat is that of all its equivalent wavevectors together. The modes nearest Γ also stand for the longer waves that the mesh misses, so their shares, and those of the lowest frequencies, depend on the mesh.", "Tunnelling between branches is in the conductivity, and is left out of the shares of the heat and of the medians.", "The grains' walls are taken to scatter every phonon. The values by axis within one grain have the bulk crystal's tunnelling.", "An element's sites are numbered in the order in which the structure lists them.", "The heat capacity and the diffusivity too are the vibrations' alone.", "Wavevectors q are in the reciprocal axes of the conventional cell. After ≡ comes the shortest equivalent one.", "The remaining notes are on the crystal's structure and ground state.", "r²SCAN can choose the wrong magnetic order, or give one to a crystal that really has none."], "caution": "The crystal's structure or ground state is in some doubt; see the notes after the results.", "values": {"conductivity_W_per_m_K": 6.2, "conductivity_by_axis_W_per_m_K": {"a": 7.0, "b": 5.6, "c": 7.0}, "principal_conductivities_W_per_m_K": [5.6, 5.9, 7.2], "isotopically_pure_conductivity_W_per_m_K": 6.3, "conductivity_in_100_nm_grains_W_per_m_K": 5.0, "conductivity_by_axis_within_one_100_nm_grain_W_per_m_K": {"a": 5.3, "b": 4.7, "c": 5.4}, "frequency_below_which_heat_is_carried_in_100_nm_grains_cm-1": {"50%": 108, "90%": 261}, "percent_of_heat_by_the_lowest_three_branches_in_100_nm_grains": 69, "lattice_thermal_diffusivity_mm2_per_s": 1.6, "isochoric_heat_capacity_MJ_per_m3_K": 3.89, "heat_carriers": {"median_free_path_nm": 16, "median_speed_km_per_s": 3.3, "median_lifetime_ps": 4.4, "percent_of_heat_capacity_that_carries_half_the_heat": 1.1}, "frequency_below_which_heat_is_carried_cm-1": {"50%": 95, "90%": 224}, "percent_of_heat_by_frequency_cm-1": {"0 to 50": 18, "50 to 100": 36, "100 to 150": 22, "150 to 200": 11, "200 to 250": 4, "250 to 300": 1, "300 to 350": 0, "350 to 400": 1, "400 to 450": 1, "over 450": 4}, "percent_of_heat_by_branch": {"1": 28, "2": 24, "3": 24, "4": 3, "5": 2, "6": 2, "7 to 42": 17}, "modes_that_carry_the_most_heat": [{"branch": 3, "at": "q = (1/7, 0, 0)", "equivalent_wavevectors": 2, "frequency_cm-1": 60, "speed_km_per_s": 6.8, "lifetime_ps": 15, "percent_of_heat": 2.4}, {"branch": 1, "at": "q = (1/7, 0, −1/9)", "equivalent_wavevectors": 2, "frequency_cm-1": 21, "speed_km_per_s": 3.0, "lifetime_ps": 92, "percent_of_heat": 2.4}, {"branch": 3, "at": "q = (1/7, 0, −1/9)", "equivalent_wavevectors": 2, "frequency_cm-1": 54, "speed_km_per_s": 7.3, "lifetime_ps": 14, "percent_of_heat": 2.0}, {"branch": 2, "at": "q = (1/7, 0, −1/9)", "equivalent_wavevectors": 2, "frequency_cm-1": 27, "speed_km_per_s": 3.6, "lifetime_ps": 42, "percent_of_heat": 1.6}, {"branch": 3, "at": "q = (0, 0, 1/9)", "equivalent_wavevectors": 2, "frequency_cm-1": 63, "speed_km_per_s": 6.5, "lifetime_ps": 11, "percent_of_heat": 1.6}, {"branch": 3, "at": "q = (1/7, 1/5, −1/9)", "equivalent_wavevectors": 4, "frequency_cm-1": 74, "speed_km_per_s": 7.0, "lifetime_ps": 6.2, "percent_of_heat": 1.5}, {"branch": 2, "at": "q = (1/7, 0, 0)", "equivalent_wavevectors": 2, "frequency_cm-1": 30, "speed_km_per_s": 4.3, "lifetime_ps": 24, "percent_of_heat": 1.5}, {"branch": 3, "at": "q = (1/7, 1/5, 0)", "equivalent_wavevectors": 4, "frequency_cm-1": 77, "speed_km_per_s": 6.6, "lifetime_ps": 5.6, "percent_of_heat": 1.4}], "heat_capacity_weighted_anharmonic_linewidth_percent_of_frequency": 2.4, "cubic_forces_at_classical_thermal_displacements_percent_of_harmonic": 23, "four_phonon_percent_of_heat_carrying_phonons_scattering": 6, "tunnelling_percent_of_conductivity": 10}, "structure": {"cell": {"a": 7.529, "b": 9.366, "c": 5.391, "beta": 133.38}, "sites": [["Cu", "4a", 0, 0, 0], ["Cu", "4c", 0.25, 0.25, 0], ["Sc", "4e", 0, 0.3735, 0.25], ["O", "8f", 0.1613, 0.1799, 0.2172], ["O", "8f", 0.1965, 0.4262, 0.0949]], "relaxed_in": "r²SCAN", "starting_structure": "a calculated one from the Materials Project"}, "ground_state": {"method": "r²SCAN", "program": "dft", "energy_above_hull_meV_per_atom": 4, "magnetic_order": "antiferromagnetic"}, "notes_on_the_results": {"notes": ["The direction of the lowest principal value lies along b.", "The conductivity would be 6% higher without four-phonon scattering, and unchanged in the relaxation-time approximation.", "Our own correction for the longest sound waves, which phono3py's mesh samples poorly, gives 11% of the conductivity.", "Tunnelling isn't calculated again for the mean values without four-phonon scattering, with one isotope of each element and in grains, but is held at 0.64 W/(m K).", "By the fitted force constants, the lowest optical mode at Γ is 158 cm⁻¹, moving the atoms mostly along c, with 83% of its kinetic energy on Cu (71% on Cu1 and 12% on Cu2); and the lowest mode of the waves that double the cell, at the zone-boundary point q = (1, 0, 0) ≡ (0, 1, 0), is 100 cm⁻¹, with 49% of its kinetic energy on Cu (49% on Cu2), 33% on O (23% on O1 and 11% on O2) and 18% on Sc.", "A separate calculation of its harmonic spectrum, by frozen waves, found no imaginary mode at its own wavevectors.", "The remaining notes are on the crystal's structure and ground state.", "Without a U, the gap in r²SCAN of a compound with moments on an open d shell can be several times too narrow."]}, "run_times": {"this_property": ["Drawing of randomly displaced supercells: 3 s on 4 vCPUs (AMD EPYC).", "r²SCAN single point, 54 runs (spin-polarised): from 1.7 min (84 atoms, 24 k-points) to 7.7 min (140 atoms, 24 k-points) on 16 vCPUs, summing to 3.8 h.", "PBEsol+U single point, 2 runs (28 atoms, 36 k-points, spin-polarised): 31 to 35 s each on 4 vCPUs (AMD EPYC).", "PBEsol+U single point, 2 runs (28 atoms, spin-polarised): 28 s (150 k-points) and 42 s (144 k-points) on 16 vCPUs (AMD EPYC).", "PBEsol+U search for the lowest filling of the orbitals (28 atoms, 8 k-points, spin-polarised, light settings): 26 s on 4 vCPUs (AMD EPYC).", "PBEsol+U relaxation (28 atoms, 64 k-points, spin-polarised, 10 steps): 37 s on 16 vCPUs (AMD EPYC).", "PBEsol+U single point with band energies, 3 runs (28 atoms, 150 k-points, spin-polarised): from 28 s (bands at 15 k-points) to 52 s (bands at 159 k-points) on 16 vCPUs (AMD EPYC), summing to 1.8 min.", "PBEsol+U DFPT permittivity and Born charges with their ground state (28 atoms, 150 k-points, 600-point k-mesh for the field's response in a reduced basis, spin-polarised): 18 min on 32 vCPUs (AMD EPYC).", "phono3py and FourPhonon, phonon Boltzmann transport with three-phonon scattering and randomly sampled four-phonon processes, after a fit of force constants to given forces (14 atoms, 630 three-phonon q-points): 5.9 min on 16 vCPUs (Intel Xeon).", "Together these used 72 vCPU-hours."]}}